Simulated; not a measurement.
{"material": "PdH on 6H-SiC(000-1)", "family": "contacts to silicon carbide", "design": {"semiconductor": "6H-SiC", "face": "(000-1)", "contact": "PdH"}, "name": "PdH on 6H-SiC(000-1)", "semiconductor": "6H-SiC", "semiconductor_face": "(000-1)", "contact": "PdH", "contact_structure": "relaxed from COD 1539199", "contact_space_group": "Fm-3m", "spin": "none, so any magnetic order is left out", "terminating_element": null, "segregated_element": null, "method": "Periodic cells of alternating semiconductor and contact, each with two interfaces and its own orientation of the contact, which takes the strain. The learned potential PET-MAD chose each cell's endings and arrangement. Our DFT code then relaxed all but the semiconductor's middle in r²SCAN (PAW, 480 eV). A barrier joins r²SCAN's Fermi level to the bulk's HSE06 band edges through the electrostatic potential in that middle, with spin–orbit coupling in the valence edge. It is the named face's, and the interface energy is the mean of that face's and the opposite one's. The interface energy is against the bulk semiconductor and the strained contact, whose strain energy is the learned potential's, at the chemical potentials given, which are in the middle of any range that is left free, and against the pure element for any added atoms. That with no reservoir has each cell at the potentials that favour it least, of those that the two crystals allow. A relaxation has settled once its forces are under 0.12 eV/Å and the next step promises under 0.03 eV, or once they are under 0.35 eV/Å and two steps have gained under 0.03 eV.", "check_against_measurements": {"summary": "This method failed its comparison with measurements on such contacts. Against 8 published barriers of cleanly laid or reacted contacts on bare 6H-SiC, it was 0.39 eV off (root mean square), and 0.18 eV too high on average. Seven more, on oxygen-covered 3C-SiC, were 0.71 eV too low. Over all 15, the difference between two contacts was 0.51 eV off, which is worse than the 0.41 eV of predicting none, and had the right sign in only 12 of 23 pairs that differ by 0.2 eV or more. Most compounds, and interface energies, are unchecked. The calculated gaps are 0.11 to 0.14 eV under the measured ones in Hara's thesis (Kyoto University). So these values are this method's, and aren't known to be a real contact's.", "properties": {}}, "notes": ["on this polar face the barrier is rough, as the potential's slope in the semiconductor's middle is followed in a straight line to the face", "every interface is clean and at 0 K; the search lets the outer 3 to 4 Å of each crystal mix, which for a reactive metal can take up most or all of the contact, as that may be only 11 Å thick", "the search is short and can miss the lowest arrangement, and the barriers have no image lowering or band bending", "the k-mesh is shifted to leave out the zone's centre, so states at a band's very edge aren't sampled; a negative barrier means that the Fermi level lies in the band, and its size is rough", "VASP supplied the band edges' small steps from the k-mesh to the true extrema, and the spin–orbit shift", "the search could add or remove outer atoms, so the element that meets the contact needn't be the one that usually ends this face"], "caution": "Some of these results are doubtful; see the notes after them.", "electron_barrier_eV": 1.29, "hole_barrier_eV": 1.62, "hse06_band_gap_eV": 2.91, "interface_energy_J_per_m2": 0.28, "interface_energy_with_no_reservoir_J_per_m2": 0.6, "values_are": "means over the cells", "cells_without_a_result": 0, "barrier_standard_error_eV": 0.63, "barrier_standard_error_is": "from these cells' scatter", "chemical_potentials_against_the_elements_eV": {"Si": -0.36, "C": -0.36, "Pd": -0.07, "H": -0.07}, "cells": [{"contact_face": "(111)", "contact_strains_percent": [6.1, 6.1], "area_angstrom2": 24.6, "formula": "C24H16Pd18Si28", "electron_barrier_eV": 0.88, "hole_barrier_eV": 2.03, "interface_energy_J_per_m2": -0.05, "rough_electron_barrier_at_the_opposite_face_eV": 1.32, "k_mesh": [6, 6, 1], "largest_force_eV_per_angstrom": 0.072, "relaxation_settled": true, "thickest_mixed_layer_angstrom": 0.8, "contact_atoms": 34, "contact_atoms_over_3.6_angstrom_from_the_semiconductors": 22, "structure_from_the_learned_potential": {"lattice_angstrom": [[4.615, 2.664, 0.0], [-4.615, 2.664, 0.0], [-0.241, -0.258, 35.965]], "species": ["H", "H", "H", "Si", "Pd", "Pd", "Pd", "H", "Si", "Si", "Si", "C", "C", "C", "Si", "Si", "Si", "C", "C", "C", "Si", "Si", "Si", "C", "C", "C", "Si", "Si", "Si", "C", "C", "C", "Si", "Si", "Si", "C", "C", "C", "Si", "Si", "Si", "C", "C", "C", "Si", "Si", "Si", "C", "C", "C", "Si", "Si", "Si", "C", "C", "C", "Si", "Si", "Si", "Pd", "Pd", "Pd", "H", "H", "H", "Pd", "Pd", "Pd", "H", "H", "H", "Pd", "Pd", "Pd", "H", "H", "H", "Pd", "Pd", "Pd", "H", "H", "H", "Pd", "Pd", "Pd"], "cartesian_positions_angstrom": [[0.241, 3.642, -14.977], [-1.371, 1.068, -14.92], [-2.768, 3.756, -14.732], [-0.021, 5.322, -12.888], [-2.655, 1.576, -12.747], [-0.046, 2.252, -12.732], [-1.951, 4.169, -12.738], [1.536, 2.678, -12.106], [-3.06, 1.791, -10.401], [-1.535, 4.424, -10.399], [-0.015, 1.785, -10.398], [3.08, 3.543, -9.765], [0.01, 3.563, -9.766], [1.529, 0.894, -9.763], [3.077, 3.55, -7.868], [0.002, 3.556, -7.868], [-3.079, 3.555, -7.867], [-1.538, 2.665, -7.254], [1.538, 2.666, -7.248], [-4.615, 2.665, -7.246], [-1.539, 2.664, -5.351], [-0.001, 0.0, -5.349], [1.538, 2.665, -5.35], [1.538, 0.888, -4.721], [-1.539, 0.888, -4.72], [-0.001, 3.552, -4.72], [1.538, 0.888, -2.831], [-1.538, 0.888, -2.831], [0.0, 3.553, -2.831], [0.0, 1.776, -2.204], [1.538, 4.441, -2.204], [-1.538, 4.441, -2.204], [0.0, 1.776, -0.317], [1.538, 4.441, -0.317], [-1.538, 4.441, -0.317], [-1.538, 2.664, 0.307], [0.0, 0.0, 0.307], [1.538, 2.664, 0.307], [-1.538, 2.664, 2.2], [0.0, 0.0, 2.2], [1.538, 2.664, 2.2], [0.0, 1.776, 2.831], [1.538, 4.441, 2.831], [-1.538, 4.441, 2.831], [0.001, 1.775, 4.716], [1.539, 4.439, 4.712], [-1.538, 4.439, 4.712], [1.542, 0.885, 5.351], [-1.54, 0.885, 5.351], [0.001, 3.554, 5.35], [-3.074, 3.547, 7.233], [3.072, 3.548, 7.233], [-0.001, 3.553, 7.231], [-1.536, 2.66, 7.864], [-0.001, -0.002, 7.864], [1.535, 2.661, 7.863], [0.002, 0.311, 9.725], [-1.253, 2.501, 9.725], [1.256, 2.502, 9.725], [0.001, 3.847, 11.235], [2.825, 3.397, 11.209], [-2.822, 3.397, 11.21], [-1.55, 4.338, 12.804], [1.585, 4.327, 12.803], [0.01, 1.713, 12.899], [0.012, -0.008, 13.624], [1.506, 2.577, 13.477], [-1.489, 2.582, 13.474], [3.296, 3.347, 15.076], [0.006, 3.586, 15.16], [1.147, 0.582, 14.981], [3.057, 1.677, 15.884], [-0.005, 1.799, 15.874], [1.613, 4.304, 15.86], [-1.586, 2.608, 16.558], [4.609, 2.566, 17.628], [1.575, 2.55, 16.536], [3.138, 3.444, 18.308], [-0.0, 3.524, 18.323], [1.5, 0.764, 18.271], [2.975, 1.648, 18.868], [0.037, 1.771, 18.868], [1.625, 4.317, 18.866], [-1.568, 2.554, 20.686], [4.616, 2.562, 20.78], [1.533, 2.536, 20.631]]}, "structure_relaxed_in_r2scan": {"lattice_angstrom": [[4.615, 2.664, 0.0], [-4.615, 2.664, 0.0], [-0.211, -0.203, 35.972]], "species": ["H", "H", "H", "Si", "Pd", "Pd", "Pd", "H", "Si", "Si", "Si", "C", "C", "C", "Si", "Si", "Si", "C", "C", "C", "Si", "Si", "Si", "C", "C", "C", "Si", "Si", "Si", "C", "C", "C", "Si", "Si", "Si", "C", "C", "C", "Si", "Si", "Si", "C", "C", "C", "Si", "Si", "Si", "C", "C", "C", "Si", "Si", "Si", "C", "C", "C", "Si", "Si", "Si", "Pd", "Pd", "Pd", "H", "H", "H", "Pd", "Pd", "Pd", "H", "H", "H", "Pd", "Pd", "Pd", "H", "H", "H", "Pd", "Pd", "Pd", "H", "H", "H", "Pd", "Pd", "Pd"], "cartesian_positions_angstrom": [[0.21, 3.628, -15.028], [-1.378, 1.044, -14.975], [-2.808, 3.745, -14.793], [-0.007, 5.348, -12.905], [-2.636, 1.592, -12.738], [-0.028, 2.28, -12.74], [-1.946, 4.188, -12.755], [1.541, 2.702, -12.074], [-3.055, 1.786, -10.398], [-1.537, 4.42, -10.406], [-0.013, 1.79, -10.403], [3.085, 3.541, -9.757], [0.011, 3.564, -9.756], [1.528, 0.892, -9.755], [3.08, 3.55, -7.87], [0.005, 3.558, -7.869], [-3.079, 3.554, -7.869], [-1.536, 2.666, -7.247], [1.54, 2.665, -7.241], [-4.614, 2.666, -7.236], [-1.537, 2.665, -5.353], [0.001, 0.0, -5.35], [1.539, 2.665, -5.351], [1.539, 0.888, -4.716], [-1.538, 0.889, -4.716], [0.001, 3.553, -4.716], [1.538, 0.888, -2.831], [-1.538, 0.888, -2.831], [0.0, 3.553, -2.831], [0.0, 1.776, -2.204], [1.538, 4.441, -2.204], [-1.538, 4.441, -2.204], [0.0, 1.776, -0.317], [1.538, 4.441, -0.317], [-1.538, 4.441, -0.317], [-1.538, 2.664, 0.307], [0.0, 0.0, 0.307], [1.538, 2.664, 0.307], [-1.538, 2.664, 2.2], [0.0, 0.0, 2.2], [1.538, 2.664, 2.2], [0.0, 1.776, 2.831], [1.538, 4.441, 2.831], [-1.538, 4.441, 2.831], [-0.0, 1.773, 4.721], [1.539, 4.439, 4.718], [-1.538, 4.438, 4.718], [1.54, 0.884, 5.346], [-1.541, 0.883, 5.346], [0.0, 3.552, 5.344], [-3.075, 3.544, 7.234], [3.073, 3.545, 7.234], [-0.001, 3.548, 7.231], [-1.536, 2.656, 7.857], [-0.001, -0.005, 7.861], [1.533, 2.656, 7.857], [-0.0, 0.294, 9.724], [-1.255, 2.501, 9.718], [1.255, 2.502, 9.719], [0.0, 3.84, 11.244], [2.825, 3.392, 11.198], [-2.825, 3.391, 11.194], [-1.553, 4.333, 12.825], [1.57, 4.319, 12.828], [-0.001, 1.73, 12.936], [-0.003, -0.03, 13.674], [1.519, 2.545, 13.482], [-1.52, 2.552, 13.479], [3.407, 3.299, 15.028], [0.009, 3.616, 15.183], [1.134, 0.585, 14.996], [3.025, 1.648, 15.892], [-0.003, 1.809, 15.891], [1.619, 4.292, 15.877], [-1.601, 2.596, 16.591], [4.61, 2.574, 17.6], [1.584, 2.55, 16.564], [3.149, 3.45, 18.295], [-0.01, 3.538, 18.312], [1.489, 0.759, 18.271], [2.965, 1.645, 18.826], [0.037, 1.784, 18.833], [1.627, 4.3, 18.839], [-1.571, 2.593, 20.705], [4.619, 2.602, 20.772], [1.534, 2.583, 20.62]]}}, {"contact_face": "(111)", "contact_strains_percent": [6.1, 6.1], "area_angstrom2": 57.4, "formula": "C63H42Pd42Si65", "electron_barrier_eV": 2.53, "hole_barrier_eV": 0.38, "interface_energy_J_per_m2": 0.12, "rough_electron_barrier_at_the_opposite_face_eV": 1.22, "k_mesh": [4, 4, 1], "largest_force_eV_per_angstrom": 0.072, "relaxation_settled": true, "thickest_mixed_layer_angstrom": 3.5, "contact_atoms": 84, "contact_atoms_over_3.6_angstrom_from_the_semiconductors": 43, "structure_from_the_learned_potential": {"lattice_angstrom": [[6.153, 5.329, 0.0], [-7.692, 2.664, 0.0], [-6.088, -1.035, 38.491]], "species": ["Pd", "Pd", "Pd", "Pd", "Pd", "Pd", "Pd", "H", "H", "H", "H", "H", "H", "Si", "Pd", "Pd", "Pd", "Pd", "Pd", "Pd", "Pd", "H", "Si", "Si", "Si", "Si", "Si", "Si", "Si", "C", "C", "C", "C", "C", "C", "C", "Si", "Si", "Si", "Si", "Si", "Si", "Si", "C", "C", "C", "C", "C", "C", "C", "Si", "Si", "Si", "Si", "Si", "Si", "Si", "C", "C", "C", "C", "C", "C", "C", "Si", "Si", "Si", "Si", "Si", "Si", "Si", "C", "C", "C", "C", "C", "C", "C", "Si", "Si", "Si", "Si", "Si", "Si", "Si", "C", "C", "C", "C", "C", "C", "C", "Si", "Si", "Si", "Si", "Si", "Si", "Si", "C", "C", "C", "C", "C", "C", "C", "Si", "Si", "Si", "Si", "Si", "Si", "Si", "C", "C", "C", "C", "C", "C", "C", "Si", "Si", "Si", "Si", "Si", "Si", "Si", "C", "C", "C", "C", "C", "C", "C", "Si", "Si", "Si", "Si", "Si", "Si", "Si", "C", "C", "C", "C", "C", "C", "C", "H", "H", "H", "H", "H", "H", "H", "H", "H", "H", "H", "H", "H", "Pd", "Pd", "Pd", "Pd", "Pd", "Pd", "Pd", "H", "Si", "Pd", "Pd", "Pd", "Pd", "Pd", "Pd", "Pd", "H", "H", "H", "H", "H", "H", "H", "Pd", "Pd", "Pd", "Pd", "Pd", "Pd", "Pd", "H", "H", "H", "H", "H", "H", "H", "Pd", "Pd", "Pd", "Pd", "Pd", "Pd", "Pd", "H", "H", "H", "H", "H", "H", "H"], "cartesian_positions_angstrom": [[-1.832, 4.027, -15.291], [-1.192, 7.489, -15.116], [3.492, 3.426, -15.042], [0.699, 2.504, -15.077], [-2.13, 1.067, -15.034], [-4.536, 3.086, -15.045], [0.945, 5.465, -15.042], [-1.079, 2.528, -14.501], [1.683, 3.838, -14.341], [-0.451, 5.953, -14.076], [-4.359, 1.52, -14.185], [0.892, 0.913, -14.016], [3.964, 5.14, -13.681], [-3.21, 4.589, -13.426], [2.454, 4.751, -12.706], [-0.441, 1.554, -12.724], [0.244, 7.112, -12.718], [-3.119, 2.251, -12.717], [-2.527, 6.819, -12.714], [-5.368, 4.511, -12.639], [-0.945, 4.415, -12.674], [0.944, 4.515, -11.986], [-0.009, 1.766, -10.432], [-3.077, 1.791, -10.428], [4.626, 4.436, -10.415], [0.003, 7.12, -10.404], [-4.656, 4.439, -10.406], [-1.508, 4.447, -10.4], [1.559, 4.461, -10.371], [-3.078, 3.581, -9.799], [-1.553, 0.884, -9.774], [3.086, 3.55, -9.768], [1.543, 6.23, -9.759], [-1.529, 6.218, -9.755], [-6.172, 3.552, -9.738], [0.023, 3.544, -9.76], [-1.544, 0.886, -7.879], [-3.079, 3.56, -7.888], [1.539, 6.222, -7.868], [3.078, 3.552, -7.866], [-6.16, 3.554, -7.86], [-1.538, 6.22, -7.865], [0.005, 3.55, -7.868], [-1.542, 2.666, -7.261], [3.074, 5.329, -7.248], [-3.077, 5.33, -7.249], [-4.614, 2.67, -7.253], [6.147, 5.33, -7.244], [0.002, 5.329, -7.248], [1.541, 2.666, -7.241], [-4.612, 2.666, -5.354], [-3.076, 5.328, -5.352], [-1.54, 2.666, -5.358], [0.002, 5.33, -5.351], [-0.001, -0.0, -5.35], [1.539, 2.666, -5.348], [3.078, 5.331, -5.352], [-6.152, 3.552, -4.72], [3.078, 3.554, -4.719], [-3.076, 3.553, -4.72], [-1.538, 6.216, -4.719], [-1.538, 0.89, -4.721], [-0.001, 3.553, -4.721], [1.539, 6.219, -4.72], [-6.153, 3.553, -2.831], [3.077, 3.553, -2.831], [-3.077, 3.553, -2.831], [-1.538, 6.217, -2.831], [-1.538, 0.888, -2.831], [0.0, 3.553, -2.831], [1.538, 6.217, -2.831], [0.0, 1.776, -2.204], [1.538, 4.441, -2.204], [-4.615, 4.441, -2.204], [4.615, 4.441, -2.204], [-3.077, 1.776, -2.204], [-1.538, 4.441, -2.204], [0.0, 7.105, -2.204], [0.0, 1.776, -0.317], [1.538, 4.441, -0.317], [-4.615, 4.441, -0.317], [4.615, 4.441, -0.317], [-3.077, 1.776, -0.317], [-1.538, 4.441, -0.317], [0.0, 7.105, -0.317], [-4.615, 2.664, 0.307], [-3.077, 5.329, 0.307], [-1.538, 2.664, 0.307], [0.0, 5.329, 0.307], [0.0, 0.0, 0.307], [1.538, 2.664, 0.307], [3.077, 5.329, 0.307], [-4.615, 2.664, 2.2], [-3.077, 5.329, 2.2], [-1.538, 2.664, 2.2], [0.0, 5.329, 2.2], [0.0, 0.0, 2.2], [1.538, 2.664, 2.2], [3.077, 5.329, 2.2], [0.0, 1.776, 2.831], [1.538, 4.441, 2.831], [-4.615, 4.441, 2.831], [4.615, 4.441, 2.831], [-3.077, 1.776, 2.831], [-1.538, 4.441, 2.831], [0.0, 7.105, 2.831], [-0.0, 1.774, 4.722], [1.538, 4.438, 4.722], [-4.615, 4.438, 4.722], [4.616, 4.438, 4.722], [-3.077, 1.775, 4.722], [-1.538, 4.438, 4.722], [0.001, 7.103, 4.721], [-6.153, 3.55, 5.347], [3.077, 3.55, 5.347], [-3.076, 3.55, 5.348], [-1.538, 6.214, 5.347], [-1.539, 0.886, 5.347], [0.0, 3.55, 5.347], [1.539, 6.214, 5.347], [1.538, 6.213, 7.241], [-1.539, 6.213, 7.241], [3.076, 3.55, 7.241], [-0.0, 3.549, 7.242], [-3.077, 3.55, 7.242], [-6.154, 3.549, 7.241], [-1.539, 0.885, 7.242], [-4.615, 2.66, 7.862], [-3.078, 5.326, 7.864], [-0.001, -0.004, 7.863], [-0.001, 5.325, 7.863], [1.538, 2.661, 7.864], [3.077, 5.326, 7.863], [-1.538, 2.661, 7.866], [-4.616, 2.661, 9.764], [-7.692, 2.66, 9.766], [-3.078, 5.326, 9.767], [-0.002, 5.326, 9.766], [3.074, 5.325, 9.766], [1.539, 2.661, 9.767], [-1.539, 2.661, 9.77], [-6.154, 3.549, 10.351], [-3.078, 3.549, 10.355], [-1.54, 6.213, 10.354], [1.535, 6.214, 10.352], [-1.54, 0.883, 10.355], [-0.0, 3.549, 10.357], [3.076, 3.55, 10.355], [-6.147, 3.545, 11.453], [-3.082, 3.552, 11.457], [-1.538, 6.21, 11.456], [0.012, 3.554, 11.459], [1.536, 6.214, 11.455], [3.082, 3.553, 11.457], [-1.535, 0.875, 11.458], [-0.444, 5.324, 13.578], [2.459, 6.271, 13.58], [-5.965, 2.968, 13.61], [4.987, 4.37, 13.643], [2.12, 3.473, 13.683], [-3.412, 4.121, 13.702], [4.038, 5.844, 14.222], [1.322, 1.894, 14.253], [-1.633, 4.196, 14.233], [1.278, 4.958, 14.233], [-1.006, 6.995, 14.23], [-4.232, 2.62, 14.234], [-3.887, 5.776, 14.309], [0.728, 6.624, 14.785], [-0.81, 2.221, 14.97], [-2.12, 5.582, 16.578], [0.374, 3.562, 16.483], [0.707, 6.693, 16.61], [-4.836, 4.299, 16.537], [3.085, 4.7, 16.577], [-2.562, 2.414, 16.491], [-0.167, 0.546, 16.493], [-3.876, 5.756, 17.108], [-1.672, 4.288, 17.777], [-1.011, 6.768, 17.339], [1.421, 2.352, 17.366], [1.618, 5.305, 17.47], [-4.531, 2.773, 17.596], [-1.784, 0.384, 17.36], [-0.31, 5.12, 18.766], [2.086, 3.243, 18.817], [2.456, 6.423, 18.798], [-3.188, 4.031, 18.804], [4.963, 4.578, 18.797], [-0.801, 2.212, 18.811], [-6.074, 3.021, 18.816], [-2.294, 6.004, 20.099], [0.343, 3.558, 19.411], [0.532, 6.211, 20.047], [-5.101, 4.324, 19.625], [2.964, 5.144, 20.031], [-2.534, 2.447, 19.389], [-0.119, 0.586, 19.407], [1.485, 4.951, 21.044], [-3.755, 5.799, 21.114], [-1.999, 0.836, 21.079], [-1.468, 3.783, 21.131], [-0.892, 6.8, 21.004], [0.9, 1.967, 21.126], [-4.35, 2.823, 21.139], [-0.707, 4.829, 22.376], [1.662, 3.339, 22.034], [2.74, 6.822, 22.066], [-3.191, 4.154, 21.676], [4.566, 4.636, 22.137], [-0.776, 2.175, 21.738], [-5.994, 2.698, 22.002]]}, "structure_relaxed_in_r2scan": {"lattice_angstrom": [[6.153, 5.329, 0.0], [-7.692, 2.664, 0.0], [-6.075, -0.998, 38.412]], "species": ["Pd", "Pd", "Pd", "Pd", "Pd", "Pd", "Pd", "H", "H", "H", "H", "H", "H", "Si", "Pd", "Pd", "Pd", "Pd", "Pd", "Pd", "Pd", "H", "Si", "Si", "Si", "Si", "Si", "Si", "Si", "C", "C", "C", "C", "C", "C", "C", "Si", "Si", "Si", "Si", "Si", "Si", "Si", "C", "C", "C", "C", "C", "C", "C", "Si", "Si", "Si", "Si", "Si", "Si", "Si", "C", "C", "C", "C", "C", "C", "C", "Si", "Si", "Si", "Si", "Si", "Si", "Si", "C", "C", "C", "C", "C", "C", "C", "Si", "Si", "Si", "Si", "Si", "Si", "Si", "C", "C", "C", "C", "C", "C", "C", "Si", "Si", "Si", "Si", "Si", "Si", "Si", "C", "C", "C", "C", "C", "C", "C", "Si", "Si", "Si", "Si", "Si", "Si", "Si", "C", "C", "C", "C", "C", "C", "C", "Si", "Si", "Si", "Si", "Si", "Si", "Si", "C", "C", "C", "C", "C", "C", "C", "Si", "Si", "Si", "Si", "Si", "Si", "Si", "C", "C", "C", "C", "C", "C", "C", "H", "H", "H", "H", "H", "H", "H", "H", "H", "H", "H", "H", "H", "Pd", "Pd", "Pd", "Pd", "Pd", "Pd", "Pd", "H", "Si", "Pd", "Pd", "Pd", "Pd", "Pd", "Pd", "Pd", "H", "H", "H", "H", "H", "H", "H", "Pd", "Pd", "Pd", "Pd", "Pd", "Pd", "Pd", "H", "H", "H", "H", "H", "H", "H", "Pd", "Pd", "Pd", "Pd", "Pd", "Pd", "Pd", "H", "H", "H", "H", "H", "H", "H"], "cartesian_positions_angstrom": [[-1.884, 4.055, -15.314], [-1.206, 7.577, -15.073], [3.548, 3.402, -15.016], [0.706, 2.554, -15.034], [-2.163, 1.078, -15.016], [-4.56, 3.105, -14.993], [0.882, 5.5, -15.041], [-1.102, 2.562, -14.665], [1.693, 3.899, -14.337], [-0.418, 5.882, -13.884], [-4.223, 1.497, -14.301], [0.861, 0.982, -13.902], [3.936, 5.012, -13.783], [-3.199, 4.587, -13.336], [2.497, 4.758, -12.781], [-0.492, 1.545, -12.74], [0.264, 7.156, -12.726], [-3.108, 2.253, -12.71], [-2.477, 6.801, -12.698], [-5.394, 4.515, -12.627], [-0.924, 4.395, -12.706], [1.047, 4.479, -11.921], [-0.008, 1.769, -10.45], [-3.073, 1.789, -10.427], [4.62, 4.433, -10.419], [-0.005, 7.114, -10.413], [-4.649, 4.427, -10.404], [-1.516, 4.442, -10.415], [1.552, 4.454, -10.36], [-3.079, 3.576, -9.792], [-1.55, 0.879, -9.78], [3.083, 3.545, -9.774], [1.539, 6.229, -9.771], [-1.531, 6.215, -9.758], [-6.176, 3.546, -9.748], [0.017, 3.541, -9.764], [-1.542, 0.885, -7.878], [-3.079, 3.563, -7.884], [1.536, 6.224, -7.871], [3.079, 3.552, -7.867], [-6.163, 3.554, -7.861], [-1.538, 6.22, -7.864], [0.001, 3.548, -7.872], [-1.543, 2.665, -7.262], [3.072, 5.329, -7.253], [-3.076, 5.332, -7.25], [-4.615, 2.67, -7.255], [6.147, 5.33, -7.244], [0.0, 5.328, -7.252], [1.54, 2.665, -7.247], [-4.614, 2.666, -5.353], [-3.078, 5.329, -5.35], [-1.541, 2.664, -5.357], [-0.0, 5.328, -5.352], [-0.004, 0.0, -5.348], [1.538, 2.665, -5.349], [3.074, 5.33, -5.352], [-6.154, 3.552, -4.726], [3.076, 3.554, -4.725], [-3.077, 3.553, -4.727], [-1.539, 6.216, -4.724], [-1.541, 0.889, -4.726], [-0.002, 3.552, -4.727], [1.537, 6.218, -4.726], [-6.153, 3.553, -2.831], [3.077, 3.553, -2.831], [-3.077, 3.553, -2.831], [-1.538, 6.217, -2.831], [-1.538, 0.888, -2.831], [0.0, 3.553, -2.831], [1.538, 6.217, -2.831], [0.0, 1.776, -2.204], [1.538, 4.441, -2.204], [-4.615, 4.441, -2.204], [4.615, 4.441, -2.204], [-3.077, 1.776, -2.204], [-1.538, 4.441, -2.204], [0.0, 7.105, -2.204], [0.0, 1.776, -0.317], [1.538, 4.441, -0.317], [-4.615, 4.441, -0.317], [4.615, 4.441, -0.317], [-3.077, 1.776, -0.317], [-1.538, 4.441, -0.317], [0.0, 7.105, -0.317], [-4.615, 2.664, 0.307], [-3.077, 5.329, 0.307], [-1.538, 2.664, 0.307], [0.0, 5.329, 0.307], [0.0, 0.0, 0.307], [1.538, 2.664, 0.307], [3.077, 5.329, 0.307], [-4.615, 2.664, 2.2], [-3.077, 5.329, 2.2], [-1.538, 2.664, 2.2], [0.0, 5.329, 2.2], [0.0, 0.0, 2.2], [1.538, 2.664, 2.2], [3.077, 5.329, 2.2], [0.0, 1.776, 2.831], [1.538, 4.441, 2.831], [-4.615, 4.441, 2.831], [4.615, 4.441, 2.831], [-3.077, 1.776, 2.831], [-1.538, 4.441, 2.831], [0.0, 7.105, 2.831], [0.0, 1.776, 4.725], [1.538, 4.44, 4.725], [-4.615, 4.44, 4.725], [4.615, 4.44, 4.725], [-3.077, 1.776, 4.725], [-1.538, 4.44, 4.725], [-0.0, 7.104, 4.725], [-6.154, 3.551, 5.345], [3.077, 3.552, 5.345], [-3.077, 3.552, 5.344], [-1.539, 6.216, 5.345], [-1.538, 0.887, 5.345], [-0.0, 3.552, 5.345], [1.538, 6.216, 5.345], [1.538, 6.216, 7.24], [-1.539, 6.216, 7.24], [3.076, 3.552, 7.24], [-0.0, 3.551, 7.24], [-3.077, 3.551, 7.239], [-6.154, 3.551, 7.24], [-1.539, 0.887, 7.239], [-4.615, 2.663, 7.86], [-3.077, 5.327, 7.86], [-0.001, -0.001, 7.86], [-0.001, 5.327, 7.86], [1.538, 2.663, 7.86], [3.077, 5.328, 7.861], [-1.538, 2.663, 7.861], [-4.616, 2.663, 9.76], [-7.692, 2.662, 9.761], [-3.077, 5.327, 9.761], [-0.001, 5.327, 9.76], [3.076, 5.326, 9.763], [1.538, 2.664, 9.761], [-1.538, 2.662, 9.762], [-6.155, 3.553, 10.342], [-3.077, 3.55, 10.343], [-1.538, 6.216, 10.345], [1.537, 6.216, 10.344], [-1.539, 0.886, 10.348], [-0.0, 3.552, 10.348], [3.077, 3.551, 10.346], [-6.154, 3.555, 11.443], [-3.079, 3.55, 11.444], [-1.54, 6.215, 11.447], [0.002, 3.553, 11.45], [1.534, 6.215, 11.446], [3.08, 3.55, 11.447], [-1.54, 0.885, 11.451], [-0.459, 5.288, 13.687], [2.49, 6.16, 13.638], [-5.903, 2.942, 13.648], [4.986, 4.304, 13.706], [2.118, 3.441, 13.739], [-3.461, 4.139, 13.766], [4.086, 5.818, 14.28], [1.335, 1.847, 14.295], [-1.672, 4.189, 14.3], [1.293, 4.941, 14.247], [-0.981, 6.958, 14.229], [-4.204, 2.576, 14.198], [-3.903, 5.774, 14.36], [0.744, 6.589, 14.69], [-0.797, 2.227, 14.99], [-2.119, 5.643, 16.6], [0.379, 3.581, 16.458], [0.734, 6.736, 16.536], [-4.827, 4.316, 16.576], [3.086, 4.706, 16.597], [-2.594, 2.416, 16.455], [-0.144, 0.534, 16.476], [-3.86, 5.734, 17.135], [-1.707, 4.358, 17.818], [-0.788, 6.505, 17.453], [1.481, 2.458, 17.311], [1.657, 5.427, 17.447], [-4.634, 2.673, 17.678], [-1.716, 0.274, 17.303], [-0.256, 5.14, 18.707], [2.108, 3.28, 18.821], [2.393, 6.5, 18.773], [-3.145, 4.078, 18.795], [4.938, 4.621, 18.829], [-0.832, 2.237, 18.757], [-6.097, 2.999, 18.805], [-2.321, 6.086, 20.119], [0.371, 3.508, 19.38], [0.565, 6.139, 20.066], [-5.415, 4.384, 19.757], [2.921, 5.159, 19.938], [-2.537, 2.466, 19.375], [-0.127, 0.644, 19.382], [1.502, 4.944, 21.006], [-3.776, 5.835, 21.105], [-2.068, 0.907, 21.014], [-1.442, 3.817, 21.086], [-0.858, 6.748, 20.988], [0.853, 1.994, 21.033], [-4.352, 2.919, 21.098], [-0.688, 4.908, 22.299], [1.646, 3.066, 22.24], [2.73, 6.91, 22.038], [-3.121, 4.213, 21.568], [4.48, 4.771, 22.136], [-0.809, 2.042, 21.824], [-5.93, 2.623, 21.945]]}}, {"contact_face": "(311)", "contact_strains_percent": [-0.9, -5.1], "area_angstrom2": 65.6, "formula": "C64H49Pd49Si72", "electron_barrier_eV": 0.47, "hole_barrier_eV": 2.44, "interface_energy_J_per_m2": 0.76, "rough_electron_barrier_at_the_opposite_face_eV": 1.23, "k_mesh": [4, 4, 1], "largest_force_eV_per_angstrom": 0.078, "relaxation_settled": true, "thickest_mixed_layer_angstrom": 0.0, "contact_atoms": 98, "contact_atoms_over_3.6_angstrom_from_the_semiconductors": 76, "structure_from_the_learned_potential": {"lattice_angstrom": [[-3.077, 5.329, 0.0], [-7.692, -7.993, 0.0], [2.405, -0.114, 36.408]], "species": ["H", "H", "H", "H", "Pd", "Pd", "H", "Pd", "Pd", "Pd", "H", "H", "H", "H", "Pd", "Pd", "Pd", "Pd", "Pd", "Pd", "Pd", "Pd", "H", "H", "H", "H", "H", "H", "Si", "Si", "Si", "Si", "Si", "Si", "Si", "Si", "C", "C", "C", "C", "C", "C", "C", "C", "Si", "Si", "Si", "Si", "Si", "Si", "Si", "Si", "C", "C", "C", "C", "C", "C", "C", "C", "Si", "Si", "Si", "Si", "Si", "Si", "Si", "Si", "C", "C", "C", "C", "C", "C", "C", "C", "Si", "Si", "Si", "Si", "Si", "Si", "Si", "Si", "C", "C", "C", "C", "C", "C", "C", "C", "Si", "Si", "Si", "Si", "Si", "Si", "Si", "Si", "C", "C", "C", "C", "C", "C", "C", "C", "Si", "Si", "Si", "Si", "Si", "Si", "Si", "Si", "C", "C", "C", "C", "C", "C", "C", "C", "Si", "Si", "Si", "Si", "Si", "Si", "Si", "Si", "C", "C", "C", "C", "C", "C", "C", "C", "Si", "Si", "Si", "Si", "Si", "Si", "Si", "Si", "C", "C", "C", "C", "C", "C", "C", "C", "Si", "Si", "Si", "Si", "Si", "Si", "Si", "Si", "Pd", "Pd", "Pd", "Pd", "Pd", "Pd", "Pd", "Pd", "H", "H", "H", "H", "H", "H", "H", "H", "Pd", "Pd", "Pd", "Pd", "Pd", "Pd", "Pd", "Pd", "H", "H", "H", "H", "H", "H", "H", "H", "H", "H", "Pd", "Pd", "Pd", "Pd", "Pd", "H", "H", "H", "H", "H", "Pd", "Pd", "Pd", "Pd", "Pd", "H", "H", "H", "H", "H", "H", "Pd", "Pd", "Pd", "Pd", "Pd", "H", "H", "H", "H", "H", "Pd", "Pd", "Pd", "Pd", "Pd"], "cartesian_positions_angstrom": [[-6.559, -1.422, -15.106], [-7.449, -4.012, -15.249], [-1.604, -1.238, -15.227], [-8.408, -6.666, -15.246], [-8.186, -2.27, -15.036], [-7.169, 0.401, -15.052], [-5.765, 1.459, -14.935], [-2.269, 0.438, -15.033], [-8.975, -4.95, -15.041], [-3.176, -2.183, -14.968], [-8.711, -0.527, -14.914], [-2.905, 2.162, -14.808], [-3.831, -0.466, -14.763], [-9.711, -3.211, -14.773], [-6.042, -3.492, -12.803], [-7.811, -6.359, -12.758], [-4.389, -0.731, -12.734], [-1.532, -0.871, -12.71], [-3.041, 1.768, -12.688], [-9.396, -3.399, -12.681], [-6.113, 1.614, -12.668], [-7.844, -0.864, -12.652], [-4.483, -2.524, -12.598], [-7.674, -2.694, -12.509], [-9.194, -5.198, -12.55], [-6.112, -0.218, -12.48], [-6.411, -5.252, -12.526], [-4.59, 2.702, -12.456], [-6.143, -3.548, -10.443], [-7.694, -6.244, -10.424], [-4.594, -0.869, -10.414], [-1.527, -0.883, -10.41], [-9.256, -3.54, -10.385], [-3.08, 1.769, -10.373], [-6.143, 1.764, -10.359], [-7.702, -0.884, -10.359], [-7.692, -4.442, -9.822], [-6.142, -1.772, -9.8], [-3.071, -1.778, -9.776], [-1.538, 0.887, -9.757], [-4.623, -4.433, -9.76], [-3.082, 3.547, -9.75], [-9.236, -1.771, -9.742], [-4.611, 0.886, -9.735], [-7.689, -4.44, -7.9], [-6.148, -1.776, -7.886], [-3.073, -1.774, -7.874], [-1.535, 0.888, -7.866], [-4.619, -4.435, -7.866], [-3.078, 3.552, -7.862], [-9.233, -1.774, -7.86], [-4.613, 0.887, -7.852], [-7.687, -2.666, -7.265], [-9.224, -5.326, -7.255], [-4.613, -2.659, -7.252], [-6.157, -0.002, -7.252], [-6.158, -5.324, -7.253], [-3.073, -0.001, -7.244], [-4.616, 2.666, -7.243], [-3.076, 5.329, -7.242], [-7.687, -2.664, -5.36], [-6.153, -0.0, -5.353], [-4.614, 2.667, -5.348], [-6.154, -5.325, -5.354], [-4.613, -2.66, -5.352], [-3.074, 0.001, -5.349], [-9.225, -5.325, -5.354], [0.002, 0.002, -5.348], [-9.226, -1.775, -4.724], [-4.615, -4.439, -4.723], [-3.075, -1.775, -4.718], [-7.689, -4.438, -4.721], [-6.153, -1.776, -4.722], [-4.615, 0.889, -4.721], [-3.074, 3.554, -4.72], [-1.537, 0.891, -4.72], [-9.23, -1.776, -2.831], [-4.615, -4.441, -2.831], [-3.077, -1.776, -2.831], [-7.692, -4.441, -2.831], [-6.153, -1.776, -2.831], [-4.615, 0.888, -2.831], [-3.077, 3.553, -2.831], [-1.538, 0.888, -2.831], [-7.692, -6.217, -2.204], [-6.153, -3.553, -2.204], [-4.615, -0.888, -2.204], [-9.23, -3.553, -2.204], [-7.692, -0.888, -2.204], [-6.153, 1.776, -2.204], [-1.538, -0.888, -2.204], [-3.077, 1.776, -2.204], [-7.692, -6.217, -0.317], [-6.153, -3.553, -0.317], [-4.615, -0.888, -0.317], [-9.23, -3.553, -0.317], [-7.692, -0.888, -0.317], [-6.153, 1.776, -0.317], [-1.538, -0.888, -0.317], [-3.077, 1.776, -0.317], [-7.692, -2.664, 0.307], [-6.153, 0.0, 0.307], [-4.615, 2.664, 0.307], [-6.153, -5.329, 0.307], [-4.615, -2.664, 0.307], [-3.077, 0.0, 0.307], [-9.23, -5.329, 0.307], [0.0, 0.0, 0.307], [-7.692, -2.664, 2.2], [-6.153, 0.0, 2.2], [-4.615, 2.664, 2.2], [-6.153, -5.329, 2.2], [-4.615, -2.664, 2.2], [-3.077, 0.0, 2.2], [-9.23, -5.329, 2.2], [0.0, 0.0, 2.2], [-7.692, -6.217, 2.831], [-6.153, -3.553, 2.831], [-4.615, -0.888, 2.831], [-9.23, -3.553, 2.831], [-7.692, -0.888, 2.831], [-6.153, 1.776, 2.831], [-1.538, -0.888, 2.831], [-3.077, 1.776, 2.831], [-7.692, -6.218, 4.708], [-6.153, -3.555, 4.709], [-4.615, -0.89, 4.708], [-9.229, -3.553, 4.709], [-7.69, -0.89, 4.709], [-6.153, 1.774, 4.708], [-1.538, -0.89, 4.708], [-3.076, 1.776, 4.708], [-9.229, -1.776, 5.35], [-4.614, -4.442, 5.352], [-3.077, -1.779, 5.348], [-7.69, -4.443, 5.353], [-6.152, -1.779, 5.351], [-4.614, 0.886, 5.35], [-3.075, 3.552, 5.351], [-1.539, 0.886, 5.35], [-1.539, 0.883, 7.223], [-4.616, 0.886, 7.224], [-6.153, -1.781, 7.225], [-3.08, -1.78, 7.221], [-3.075, 3.552, 7.225], [-9.229, -1.774, 7.223], [-7.691, -4.446, 7.227], [-4.615, -4.444, 7.228], [-7.689, -7.992, 7.861], [-7.694, -2.668, 7.862], [-4.616, 2.665, 7.86], [-6.154, -0.004, 7.863], [-9.23, -5.335, 7.864], [-3.079, -0.006, 7.862], [-6.151, -5.33, 7.874], [-4.615, -2.668, 7.872], [-4.618, 2.688, 9.727], [-7.676, -7.959, 9.729], [-7.705, -2.673, 9.729], [-6.141, -0.019, 9.732], [-9.217, -5.347, 9.734], [-3.101, -0.035, 9.732], [-6.132, -5.323, 9.753], [-4.614, -2.657, 9.75], [-3.067, 3.576, 11.19], [-4.615, 0.91, 11.199], [-1.561, 0.856, 11.21], [-7.69, -4.444, 11.224], [-6.178, -1.792, 11.222], [-9.212, -1.776, 11.244], [-4.569, -4.44, 11.24], [-3.07, -1.79, 11.261], [-3.202, 3.671, 13.048], [-1.687, 0.761, 13.082], [-7.674, -4.214, 13.107], [-9.179, -1.82, 13.143], [-4.648, 0.942, 13.11], [-3.117, -1.776, 13.18], [-4.378, -4.368, 13.173], [-6.299, -1.778, 13.172], [-4.698, -0.837, 13.475], [-3.076, 1.832, 13.535], [-6.08, -3.534, 13.547], [-9.261, -3.59, 13.645], [-7.739, -6.19, 13.601], [-7.736, -0.824, 13.741], [-1.557, -0.869, 13.828], [-6.051, 1.863, 13.848], [-1.565, 2.67, 14.144], [-6.205, -5.207, 14.289], [-4.466, 2.74, 14.664], [-0.255, 0.199, 14.621], [-5.371, -0.51, 15.085], [-4.53, -3.983, 15.764], [-3.442, -1.192, 15.775], [-8.288, -1.242, 15.794], [-2.567, 1.392, 15.989], [-9.259, -3.84, 15.856], [-6.021, -4.935, 16.056], [-5.022, -2.241, 15.872], [-10.096, -2.209, 16.083], [-4.116, 0.452, 15.929], [-3.208, 3.112, 15.999], [-4.948, 1.982, 17.053], [-0.822, -0.607, 16.914], [-5.965, -0.657, 17.134], [-7.798, -5.955, 16.726], [-6.946, -3.387, 16.572], [-6.552, 1.085, 17.247], [-2.506, -1.583, 17.222], [-7.451, -1.647, 17.297], [-1.711, 1.093, 17.5], [-8.396, -4.268, 17.308], [-4.056, -2.485, 17.424], [-2.469, 2.649, 18.506], [-9.249, -2.676, 18.522], [-3.317, 0.035, 18.516], [-8.308, 0.005, 18.448], [-4.614, -2.592, 19.347], [-4.174, 1.758, 18.783], [-3.1, 4.374, 18.668], [-4.886, -0.951, 18.6], [-6.806, -6.244, 18.689], [-5.894, -3.592, 18.666], [-7.652, -4.735, 19.369], [-6.867, -2.053, 19.171], [-0.947, 0.692, 19.311], [-5.642, 0.817, 19.613], [-4.873, 3.29, 19.643], [-9.174, -5.55, 20.106], [-8.252, -2.888, 20.085], [-2.383, -0.282, 20.057], [-7.254, -0.206, 19.984], [-3.298, -2.903, 20.434]]}, "structure_relaxed_in_r2scan": {"lattice_angstrom": [[-3.077, 5.329, 0.0], [-7.692, -7.993, 0.0], [2.389, -0.183, 36.439]], "species": ["H", "H", "H", "H", "Pd", "Pd", "H", "Pd", "Pd", "Pd", "H", "H", "H", "H", "Pd", "Pd", "Pd", "Pd", "Pd", "Pd", "Pd", "Pd", "H", "H", "H", "H", "H", "H", "Si", "Si", "Si", "Si", "Si", "Si", "Si", "Si", "C", "C", "C", "C", "C", "C", "C", "C", "Si", "Si", "Si", "Si", "Si", "Si", "Si", "Si", "C", "C", "C", "C", "C", "C", "C", "C", "Si", "Si", "Si", "Si", "Si", "Si", "Si", "Si", "C", "C", "C", "C", "C", "C", "C", "C", "Si", "Si", "Si", "Si", "Si", "Si", "Si", "Si", "C", "C", "C", "C", "C", "C", "C", "C", "Si", "Si", "Si", "Si", "Si", "Si", "Si", "Si", "C", "C", "C", "C", "C", "C", "C", "C", "Si", "Si", "Si", "Si", "Si", "Si", "Si", "Si", "C", "C", "C", "C", "C", "C", "C", "C", "Si", "Si", "Si", "Si", "Si", "Si", "Si", "Si", "C", "C", "C", "C", "C", "C", "C", "C", "Si", "Si", "Si", "Si", "Si", "Si", "Si", "Si", "C", "C", "C", "C", "C", "C", "C", "C", "Si", "Si", "Si", "Si", "Si", "Si", "Si", "Si", "Pd", "Pd", "Pd", "Pd", "Pd", "Pd", "Pd", "Pd", "H", "H", "H", "H", "H", "H", "H", "H", "Pd", "Pd", "Pd", "Pd", "Pd", "Pd", "Pd", "Pd", "H", "H", "H", "H", "H", "H", "H", "H", "H", "H", "Pd", "Pd", "Pd", "Pd", "Pd", "H", "H", "H", "H", "H", "Pd", "Pd", "Pd", "Pd", "Pd", "H", "H", "H", "H", "H", "H", "Pd", "Pd", "Pd", "Pd", "Pd", "H", "H", "H", "H", "H", "Pd", "Pd", "Pd", "Pd", "Pd"], "cartesian_positions_angstrom": [[-6.595, -1.406, -15.075], [-7.48, -4.044, -15.257], [-1.58, -1.226, -15.349], [-8.436, -6.643, -15.306], [-8.177, -2.268, -15.086], [-7.214, 0.424, -15.085], [-5.77, 1.472, -15.084], [-2.254, 0.431, -15.061], [-9.009, -4.942, -15.04], [-3.218, -2.164, -15.002], [-8.724, -0.54, -14.956], [-2.908, 2.138, -14.751], [-3.827, -0.434, -14.737], [-9.685, -3.183, -14.784], [-6.048, -3.498, -12.77], [-7.787, -6.325, -12.732], [-4.365, -0.738, -12.726], [-1.522, -0.907, -12.72], [-3.002, 1.796, -12.704], [-9.36, -3.377, -12.701], [-6.105, 1.638, -12.697], [-7.795, -0.881, -12.674], [-4.466, -2.525, -12.57], [-7.628, -2.69, -12.435], [-9.162, -5.156, -12.498], [-6.061, -0.206, -12.475], [-6.337, -5.272, -12.513], [-4.544, 2.655, -12.458], [-6.156, -3.547, -10.43], [-7.702, -6.242, -10.42], [-4.591, -0.872, -10.414], [-1.529, -0.881, -10.426], [-9.266, -3.542, -10.405], [-3.077, 1.763, -10.394], [-6.146, 1.764, -10.369], [-7.703, -0.89, -10.369], [-7.7, -4.442, -9.81], [-6.14, -1.77, -9.787], [-3.068, -1.782, -9.771], [-1.54, 0.882, -9.746], [-4.622, -4.436, -9.761], [-3.086, 3.543, -9.749], [-9.236, -1.772, -9.738], [-4.613, 0.886, -9.733], [-7.694, -4.441, -7.898], [-6.147, -1.775, -7.884], [-3.071, -1.778, -7.873], [-1.536, 0.886, -7.865], [-4.619, -4.438, -7.867], [-3.079, 3.55, -7.868], [-9.233, -1.775, -7.861], [-4.614, 0.887, -7.855], [-7.686, -2.666, -7.256], [-9.226, -5.327, -7.247], [-4.612, -2.661, -7.246], [-6.156, -0.002, -7.244], [-6.158, -5.324, -7.246], [-3.074, -0.003, -7.238], [-4.614, 2.664, -7.234], [-3.075, 5.327, -7.236], [-7.689, -2.666, -5.358], [-6.155, -0.002, -5.351], [-4.614, 2.665, -5.347], [-6.156, -5.326, -5.353], [-4.614, -2.663, -5.352], [-3.074, -0.001, -5.348], [-9.227, -5.327, -5.354], [0.001, -0.001, -5.348], [-9.228, -1.776, -4.719], [-4.616, -4.44, -4.718], [-3.077, -1.777, -4.714], [-7.692, -4.44, -4.716], [-6.154, -1.778, -4.718], [-4.616, 0.886, -4.716], [-3.075, 3.552, -4.715], [-1.538, 0.889, -4.716], [-9.23, -1.776, -2.831], [-4.615, -4.441, -2.831], [-3.077, -1.776, -2.831], [-7.692, -4.441, -2.831], [-6.153, -1.776, -2.831], [-4.615, 0.888, -2.831], [-3.077, 3.553, -2.831], [-1.538, 0.888, -2.831], [-7.692, -6.217, -2.204], [-6.153, -3.553, -2.204], [-4.615, -0.888, -2.204], [-9.23, -3.553, -2.204], [-7.692, -0.888, -2.204], [-6.153, 1.776, -2.204], [-1.538, -0.888, -2.204], [-3.077, 1.776, -2.204], [-7.692, -6.217, -0.317], [-6.153, -3.553, -0.317], [-4.615, -0.888, -0.317], [-9.23, -3.553, -0.317], [-7.692, -0.888, -0.317], [-6.153, 1.776, -0.317], [-1.538, -0.888, -0.317], [-3.077, 1.776, -0.317], [-7.692, -2.664, 0.307], [-6.153, 0.0, 0.307], [-4.615, 2.664, 0.307], [-6.153, -5.329, 0.307], [-4.615, -2.664, 0.307], [-3.077, 0.0, 0.307], [-9.23, -5.329, 0.307], [0.0, 0.0, 0.307], [-7.692, -2.664, 2.2], [-6.153, 0.0, 2.2], [-4.615, 2.664, 2.2], [-6.153, -5.329, 2.2], [-4.615, -2.664, 2.2], [-3.077, 0.0, 2.2], [-9.23, -5.329, 2.2], [0.0, 0.0, 2.2], [-7.692, -6.217, 2.831], [-6.153, -3.553, 2.831], [-4.615, -0.888, 2.831], [-9.23, -3.553, 2.831], [-7.692, -0.888, 2.831], [-6.153, 1.776, 2.831], [-1.538, -0.888, 2.831], [-3.077, 1.776, 2.831], [-7.691, -6.216, 4.714], [-6.153, -3.551, 4.715], [-4.615, -0.887, 4.714], [-9.229, -3.55, 4.715], [-7.69, -0.886, 4.715], [-6.153, 1.778, 4.714], [-1.538, -0.887, 4.714], [-3.076, 1.778, 4.714], [-9.228, -1.772, 5.347], [-4.614, -4.438, 5.349], [-3.076, -1.774, 5.345], [-7.689, -4.439, 5.348], [-6.151, -1.775, 5.348], [-4.613, 0.89, 5.346], [-3.075, 3.556, 5.346], [-1.537, 0.89, 5.346], [-1.532, 0.895, 7.229], [-4.61, 0.895, 7.228], [-6.146, -1.769, 7.232], [-3.074, -1.77, 7.227], [-3.069, 3.562, 7.229], [-9.222, -1.763, 7.229], [-7.683, -4.434, 7.232], [-4.608, -4.431, 7.234], [-7.681, -7.979, 7.854], [-7.685, -2.656, 7.856], [-4.609, 2.675, 7.854], [-6.146, 0.008, 7.857], [-9.221, -5.322, 7.856], [-3.069, 0.006, 7.856], [-6.142, -5.316, 7.87], [-4.606, -2.655, 7.869], [-4.628, 2.68, 9.725], [-7.68, -7.971, 9.726], [-7.709, -2.66, 9.727], [-6.146, -0.003, 9.731], [-9.229, -5.324, 9.728], [-3.101, -0.022, 9.729], [-6.134, -5.316, 9.753], [-4.617, -2.646, 9.752], [-3.085, 3.569, 11.194], [-4.615, 0.906, 11.204], [-1.562, 0.877, 11.203], [-7.706, -4.436, 11.222], [-6.19, -1.779, 11.22], [-9.233, -1.773, 11.238], [-4.587, -4.433, 11.243], [-3.071, -1.774, 11.254], [-3.196, 3.667, 13.049], [-1.656, 0.793, 13.068], [-7.708, -4.245, 13.105], [-9.157, -1.825, 13.122], [-4.644, 0.926, 13.094], [-3.134, -1.736, 13.177], [-4.424, -4.334, 13.193], [-6.294, -1.752, 13.158], [-4.721, -0.844, 13.462], [-3.058, 1.83, 13.546], [-6.132, -3.527, 13.545], [-9.285, -3.58, 13.666], [-7.74, -6.174, 13.642], [-7.773, -0.83, 13.702], [-1.549, -0.861, 13.776], [-6.061, 1.867, 13.801], [-1.607, 2.645, 14.148], [-6.235, -5.19, 14.306], [-4.463, 2.72, 14.675], [-0.173, 0.173, 14.585], [-5.299, -0.571, 15.129], [-4.497, -4.041, 15.785], [-3.376, -1.187, 15.838], [-8.39, -1.298, 15.812], [-2.583, 1.42, 16.03], [-9.376, -3.878, 15.839], [-6.002, -4.976, 16.066], [-4.927, -2.285, 15.856], [-10.134, -2.231, 16.124], [-4.061, 0.424, 15.91], [-3.3, 3.101, 16.025], [-4.912, 1.97, 17.151], [-0.806, -0.619, 16.966], [-5.96, -0.696, 17.162], [-7.704, -5.893, 16.757], [-6.877, -3.401, 16.729], [-6.506, 1.057, 17.228], [-2.527, -1.562, 17.347], [-7.466, -1.638, 17.35], [-1.739, 1.132, 17.573], [-8.409, -4.269, 17.271], [-4.047, -2.508, 17.403], [-2.455, 2.625, 18.501], [-9.205, -2.733, 18.521], [-3.284, -0.065, 18.516], [-8.336, -0.04, 18.413], [-4.731, -2.594, 19.42], [-4.183, 1.734, 18.836], [-3.097, 4.348, 18.686], [-4.922, -0.963, 18.628], [-6.856, -6.253, 18.717], [-5.871, -3.634, 18.59], [-7.682, -4.81, 19.499], [-6.933, -2.014, 19.146], [-0.801, 0.761, 19.18], [-5.619, 0.836, 19.674], [-4.833, 3.303, 19.752], [-9.193, -5.559, 20.199], [-8.225, -2.914, 20.052], [-2.393, -0.254, 20.128], [-7.286, -0.201, 20.022], [-3.315, -2.879, 20.384]]}}], "notes_on_the_results": {"notes": ["at hole barriers under 0.48 eV the Fermi level is inside r²SCAN's own valence band, whose holes may hold the barrier up", "in 1 of its 3 cells the two crystals have mixed, so the interface isn't abrupt: the barrier there is that of the mixed layer found, and not of the contact's own crystal and face, and the interface energy includes the heat of that reaction, as far as this thin cell and short search let it go", "the search could add or remove atoms at the chemical potentials given, as if from a reservoir, and the interface energy includes what that gained; had the two crystals been their only source, with pure elements left over, the same cells would give 0.60 J/m², or less if those elements reacted in turn"]}, "run_times": ["structure search with the learned potential PET-MAD, 4 runs (86 to 234 atoms): 634 to 1,254 s each on 16 vCPUs (AMD EPYC).", "r²SCAN relaxation in our DFT code, 3 runs (86 to 234 atoms): 88 to 284 s each on 16 vCPUs (Intel Xeon).", "r²SCAN single point in our DFT code (86 atoms): 211 s on 16 vCPUs (Intel Xeon).", "r²SCAN single point in our DFT code, 2 runs (212 to 234 atoms): 272 to 358 s each on 16 vCPUs (Intel Xeon)."]}